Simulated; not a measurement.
{"formula": "Ag2PSe3", "space_group": "P2_12_12_1", "property": "point defect", "of": {"defect": "Br on Se's site", "site": ["Se", "4a", 0.2364, 0.1962, 0.7867]}, "method": {"name": "DD-RSH-CAM supercell at one k-point, with the atoms held where r²SCAN left them after a search in PBEsol, and corrected for its size", "program": "VASP 6.6.1, with our DFT code for the band gap and the permittivities, and pydefect 0.10.1 for the correction", "known_error": "Seventeen donors' levels were 0.19 eV from measured ones on average, but the six deeper than 0.1 eV were 0.4 off and the worst 1.7."}, "notes": ["Charges from +1 to −1 were calculated, in a supercell of 96 atoms whose images lie 13.2 Å apart. There, at one mean-value k-point, away from Γ, VASP relaxed 13 defect structures with PBEsol, and then, with r²SCAN, the best at each charge that the defect held. A relaxation stops, often at its first step in the second functional, once it is predicted to gain under 4 meV more in the first or 8 meV in the second, and that gain is counted. One that runs out of steps may have up to 50 meV left. The size correction (after Kumagai and Oba) uses a static permittivity taken as 11.4 to 14.2 by axis. In our DFT code's perturbation theory with r²SCAN a polar vibration is too near zero in frequency to fix the permittivity, and that vibration is taken as real and very soft. Of three sites it is on the one that is lowest at a charge of +1, by 0.02 and 0.05 eV in PBEsol. Its other charges were started only there, and on another site its levels may differ. Of the six sites that Se has, only three were calculated.", "Only the nearest neighbours are listed, so longer bonds may be left out.", "The remaining notes are on the crystal's structure and ground state.", "r²SCAN puts Cu's and Ag's filled d levels too high, so such a compound's gap is typically 0.6 to 1.1 eV too narrow, and can close."], "caution": "Some of these results are doubtful; see the notes after them.", "structure": {"cell": {"a": 6.583, "b": 11.653, "c": 14.475}, "sites": [["Ag", "4a", 0.0325, 0.1966, 0.1094], ["Ag", "4a", 0.081, 0.3834, 0.6256], ["Ag", "4a", 0.0884, 0.6391, 0.6122], ["Ag", "4a", 0.2279, 0.2883, 0.3715], ["P", "4a", 0.07, 0.0049, 0.4558], ["P", "4a", 0.1112, 0.9707, 0.2991], ["Se", "4a", 0.0831, 0.6753, 0.0367], ["Se", "4a", 0.1103, 0.363, 0.9859], ["Se", "4a", 0.1288, 0.9868, 0.0187], ["Se", "4a", 0.1937, 0.4725, 0.2616], ["Se", "4a", 0.2051, 0.8831, 0.745], ["Se", "4a", 0.2364, 0.1962, 0.7867]], "relaxed_in": "r²SCAN", "starting_structure": "a measured one from the Crystallography Open Database"}, "values": {"host_band_gap_eV": 2.17, "stable_charges": null, "transition_levels": [{"charges": "+1/-1", "above_valence_band_eV": null, "below_conduction_band_eV": null}]}, "ground_state": {"method": "r²SCAN", "program": "our DFT code", "energy_above_hull_meV_per_atom": 0, "magnetic_order": "none"}, "notes_on_the_results": {"notes": ["VASP then ran DD-RSH-CAM on two of the defect's structures and on the perfect cell, with the atoms held. Those are the states that were stable in r²SCAN or might become so, and the hybrid hasn't tested any other charge. The valence-band top is the perfect cell's highest level, moved by r²SCAN's step from its k-point to the true top, and the gap of 2.2 eV is DD-RSH-CAM's by our DFT code. DD-RSH-CAM's share of exact exchange falls from 100% at short range to 12% at long range, which is the inverse of the crystal's electronic permittivity, and is half way between at 0.4 Å.", "As the Fermi level rises through the gap, the defect's charge seems to go from +1 to −1. (+1/−1) isn't settled: at a charge of 0, the search for a trapped hole found only one that has at most a quarter of its orbital on any one atom, and whose depth this method can't give. Such a carrier can still be a small polaron that one atom shares with its neighbours. By r²SCAN or r²SCAN+rVV10, with the self-interaction taken out, most that we examined had over two thirds of their orbital on seven atoms. Whatever that state's energy, the charges +1 and −1 cross 0.97 eV above the valence-band top and 1.20 eV below the conduction-band bottom, so the acceptor level is at least that deep. The charge of +1 may not be stable at all, since the state at a charge of 0 may lie lower.", "Counting from the valence-band top, the study from r²SCAN's energies, in HSE06's gap of 1.9 eV, has (+1/−1) unsettled at 0.77 eV.", "At a charge of +1, it has 1 P at 2.29 Å, where Se had 1 P at 2.20 Å and 1 Ag at 2.68 Å (of which 1 Ag is now 3.00 Å away). At a charge of −1, it has 3 Ag at 2.70 to 2.99 Å, 1 P at 3.07 Å and 2 Se at 3.11 to 3.26 Å, where Se had 1 P at 2.20 Å and 2 Ag at 2.68 to 2.76 Å, and lies 0.7 Å off the site."]}, "run_times": {"this_property": ["Our DFT code, r²SCAN DFPT permittivity and Born charges with their ground state (48 atoms, 24 k-points, further k-points of its own for the field's response): 4.3 min on 16 vCPUs (AMD EPYC).", "Our DFT code, RPA@r²SCAN dielectric matrix at one q-point with its ground state (48 atoms, 2 k-points, 4,633 empty bands, 100 eV screening cutoff): 42 min on 16 vCPUs (AMD EPYC).", "Our DFT code, DD-RSH-CAM single point (48 atoms, 4 k-points): 6.2 min on 32 vCPUs (AMD EPYC).", "Our DFT code, DD-RSH-CAM's screened stand-in single point with band energies (48 atoms, 4 k-points, bands at 3 k-points): 11 min on 32 vCPUs (AMD EPYC).", "Our DFT code, r²SCAN single point (48 atoms, 8 k-points): 75 s on 4 vCPUs (AMD EPYC).", "Our DFT code, HSE06 single point with band energies (48 atoms, 4 k-points, bands at 3 k-points): 8.9 min on 32 vCPUs (Intel Xeon).", "Our DFT code, r²SCAN single point with band energies (48 atoms, 30 k-points, bands at 4 k-points): 68 s on 16 vCPUs (AMD EPYC).", "Our DFT code, r²SCAN DFPT Γ-point phonons, permittivity and Born charges with their ground state (48 atoms, 24 k-points, further k-points of its own for the field's response): 25 min on 16 vCPUs (AMD EPYC).", "pydefect, finite-size charge corrections, 30 runs: 2 to 5 s each on 4 vCPUs, summing to 78 s.", "Its runs, timed or not, include those on the perfect crystal, and the semilocal search for the defect's structures."]}}